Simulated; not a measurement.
{"formula": "Ba2BiO4", "space_group": "P1", "property": "point defect", "of": {"defect": "O vacancy", "site": ["O", "1a", 0.6593, 0.6765, 0.8617]}, "method": {"name": "HSE06 supercell at one k-point, with the atoms held where r²SCAN left them after a search in PBEsol, and corrected for its size", "program": "VASP 6.6.1, with our DFT code for the band gap and the permittivities, and pydefect 0.10.1 for the correction", "known_error": "Seven anion vacancies' levels were 0.5 eV from measured ones on average."}, "notes": ["Charges from +2 to −2 were calculated, in a supercell of 112 atoms whose images lie 12.4 Å apart. There, at one mean-value k-point, away from Γ, VASP relaxed 16 defect structures with PBEsol, and then, with r²SCAN, the best at each charge that the defect held. A relaxation stops, often at its first step in the second functional, once it is predicted to gain under 4 meV more in the first or 8 meV in the second, and that gain is counted. One that runs out of steps may have up to 50 meV left. The size correction (after Kumagai and Oba) uses a static permittivity of 20 to 31 by axis. Of three sites it is on the one that is lowest at a charge of 0, by 0.06 and 0.60 eV in PBEsol. Its other charges were started only there, and on another site its levels may differ. Of the 16 sites that O has, only three were calculated."], "caution": "Some of these results are doubtful; see the notes after them.", "values": {"host_band_gap_eV": 0.66, "stable_charges": null, "transition_levels": [{"charges": "0/-2", "above_valence_band_eV": null, "below_conduction_band_eV": null}]}, "structure": {"cell": {"a": 6.223, "b": 6.202, "c": 14.113, "alpha": 102.58, "beta": 102.72, "gamma": 90.15}, "sites": [["Ba", "1a", 0, 0, 0], ["Ba", "1a", 0.0765, 0.5949, 0.2049], ["Ba", "1a", 0.2571, 0.7192, 0.4988], ["Ba", "1a", 0.3608, 0.33, 0.7046], ["Ba", "1a", 0.4715, 0.4784, 0.9981], ["Ba", "1a", 0.6008, 0.0655, 0.2035], ["Ba", "1a", 0.7262, 0.2461, 0.4979], ["Ba", "1a", 0.8286, 0.8477, 0.7054], ["Bi", "1a", 0.1631, 0.1576, 0.3516], ["Bi", "1a", 0.413, 0.9102, 0.8515], ["Bi", "1a", 0.6667, 0.6575, 0.3515], ["Bi", "1a", 0.916, 0.408, 0.8518], ["O", "1a", 0.0535, 0.4441, 0.023], ["O", "1a", 0.0491, 0.0437, 0.1922], ["O", "1a", 0.1678, 0.1463, 0.8376], ["O", "1a", 0.1688, 0.6629, 0.84], ["O", "1a", 0.2688, 0.275, 0.5112], ["O", "1a", 0.3658, 0.8406, 0.6916], ["O", "1a", 0.3941, 0.3863, 0.3307], ["O", "1a", 0.4061, 0.9184, 0.3534], ["O", "1a", 0.4531, -0.003, 0.0111], ["O", "1a", 0.63, 0.6256, 0.1806], ["O", "1a", 0.6601, 0.1586, 0.8648], ["O", "1a", 0.6593, 0.6765, 0.8617], ["O", "1a", 0.7124, 0.6956, 0.5205], ["O", "1a", 0.7844, 0.2838, 0.683], ["O", "1a", 0.9218, 0.398, 0.3492], ["O", "1a", 0.9362, 0.9281, 0.3752]], "relaxed_in": "r²SCAN", "starting_structure": "a guess, made by putting other elements into another crystal's structure, and relaxing or resizing it with learned potentials"}, "ground_state": {"method": "r²SCAN", "program": "our DFT code", "energy_above_hull_meV_per_atom": 0, "magnetic_order": "none"}, "notes_on_the_results": {"notes": ["VASP then ran HSE06 on two of the defect's structures and on the perfect cell, with the atoms held. Those are the states that were stable in r²SCAN or might become so, and the hybrid hasn't tested any other charge. The valence-band top is the perfect cell's highest level, moved by r²SCAN's step from its k-point to the true top, and the gap of 0.7 eV is HSE06's by our DFT code. These values leave out spin–orbit coupling, which narrows the ground state's gap by 0.06 eV.", "As the Fermi level rises through the gap, the defect's charge seems to go from 0 to −2. (0/−2) isn't settled: at a charge of −1, its hole might trap itself in so polar a crystal, and no distortion that would trap it was calculated. Whatever that state's energy, the charges 0 and −2 cross 0.58 eV above the valence-band top and 0.09 eV below the conduction-band bottom. The charge of 0 may not be stable at all, since the state at a charge of −1 may lie lower. No positive state was found to be stable in the gap.", "Counting from the valence-band top, the study from r²SCAN's energies, in the same gap, has (0/−2) unsettled at 0.60 eV.", "At a charge of 0, its 2 nearest Bi (at first 2.12 to 2.31 Å away) move about 0.15 Å inwards. At a charge of −2, its 2 nearest Bi (at first 2.12 to 2.31 Å away) move about 0.2 Å inwards.", "The study in r²SCAN has these doubts, which the hybrid hasn't tested. A separate search, for the crystal's doping limits, found this defect lower, with a formation energy at the valence-band top of 3.14 eV at a charge of −4, though perhaps on another site. So a stable charge or a level may be missing or wrong here.", "The remaining notes are on the crystal's structure and ground state.", "In r²SCAN, a gap as narrow as this crystal's is often half the real one, or less."]}, "run_times": {"this_property": ["Our DFT code, r²SCAN single point (28 atoms, 24 k-points): 12 s on 16 vCPUs (AMD EPYC).", "Our DFT code, HSE06 single point with band energies (28 atoms, 32 k-points, bands at 4 k-points): 8.2 min on 32 vCPUs (AMD EPYC).", "Our DFT code, r²SCAN single point with band energies (28 atoms, 50 k-points, bands at 4 k-points): 29 s on 16 vCPUs (AMD EPYC).", "Our DFT code, r²SCAN DFPT Γ-point phonons, permittivity and Born charges with their ground state (28 atoms, 50 k-points, 147-point k-mesh for the density and further k-points of its own for the field's response): 24 min on 16 vCPUs (AMD EPYC).", "pydefect, finite-size charge corrections, 14 runs: 2 to 4 s each on 4 vCPUs (AMD EPYC), summing to 34 s.", "Its runs, timed or not, include those on the perfect crystal, and the semilocal search for the defect's structures."]}}